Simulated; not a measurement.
{"formula": "AgBr2", "space_group": "C2/m", "property": "magnetic ground state among collinear orders", "method": {"name": "r²SCAN+rVV10", "program": "dft", "known_error": "On oxides and halides that come out as metals without a U in our tests, it told rightly whether a magnet has a net moment or is an antiferromagnet in 25 of 44, and gave moments to 32 of 38 that have no magnetic order. Its competing phases and elements may have used any of our builds. Put on one zero, their energies agreed within 0.13 meV per atom in nine of ten, but about one magnetic run in fifty ended in another state."}, "caution": "Some of these results are doubtful; see the notes after them.", "structure": {"cell": {"a": 7.36, "b": 3.737, "c": 6.892, "beta": 120.53}, "sites": [["Ag", "2a", 0, 0, 0], ["Br", "4i", 0.5017, 0, 0.2634]], "relaxed_in": "r²SCAN+rVV10", "starting_structure": "a calculated one, made by putting other elements into a structure from the Materials Project or the Crystallography Open Database and relaxing it with the learned potential PET-OMat"}, "values": {"magnetic_order": "none", "kind_of_order_is_decided_in_this_method": true, "net_moment_μB_per_formula_unit": 0.0}, "ground_state": {"method": "r²SCAN+rVV10", "program": "dft", "energy_above_hull_meV_per_atom": 8}, "notes_on_the_results": {"notes": ["Learned potentials relaxed some other structures of this formula and put them higher, and DFT didn't calculate them, so one may still be lower.", "No lower state came from starting with parallel or opposed spins. The first, coarse run had moments, which died in the relaxation.", "By the formula's charges, there are holes on its Ag or its anions, which r²SCAN+rVV10 may spread too far. So the real crystal may have moments or a gap, as most other salts with such holes do in our calculations."]}}